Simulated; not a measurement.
{"formula": "Ag2SeO3", "space_group": "P2_1/c", "property": "Seebeck coefficient against doping and temperature", "of": {"carriers": "holes"}, "method": {"name": "Boltzmann equation at a constant relaxation time, on HSE06's bands with spin–orbit coupling, as our own script fitted them to its levels and r²SCAN's", "program": "The DFT code and BoltzTraP2 26.3.1", "known_error": "In our only tests with gaps over 1 eV in r²SCAN, on three oxides and TiCoSb, whose gaps reach 2.2 eV, it fell short of all 14 measured coefficients, typically by a third. Our checks add no k-points between the lines that a note describes, so a value can occasionally be off by several times what they show, above all where many bands cross near an edge, as in a supercell."}, "notes": ["Each mass is that of one parabolic band with as many holes and the same conductivity or Seebeck coefficient.", "The values without an axis are for grains of all orientations side by side. In so low a symmetry the axes are the conductivity's principal ones, which are found anew at each doping and temperature.", "While one sign of carrier conducts, the coefficient depends on how the relaxation time changes with energy, and not on its length. The second set of values has scattering in proportion to the density of states, which in doped crystals missed measurements by more, nearly always falling short, and sometimes had the wrong sign.", "Doping only moves the Fermi level in the static crystal's bands, which is crude at 10²¹ per cm³. Phonon drag and polarons are left out, and whether the crystal can be so doped or so heated isn't calculated.", "The remaining notes are on the crystal's structure and ground state.", "r²SCAN puts Cu's and Ag's filled d levels too high, so such a compound's gap is typically 0.8 to 1.5 eV too narrow, and can close."], "caution": "Some of these results are doubtful; see the notes after them.", "values": {"net_doping_per_cm3": [1e+18, 1e+19, 1e+20, 1e+21], "seebeck_coefficient_microvolt_per_K": {"300 K": [734, 536, 339, 150], "600 K": [805, 606, 408, 213], "900 K": [843, 645, 447, 250]}, "seebeck_coefficient_with_scattering_by_density_of_states_microvolt_per_K": {"300 K": [712, 514, 318, 134], "600 K": [779, 581, 383, 187], "900 K": [816, 618, 419, 222]}, "seebeck_coefficient_by_axis_microvolt_per_K": {"best conducting": {"300 K": [732, 533, 336, 144], "600 K": [802, 604, 406, 211], "900 K": [843, 644, 446, 250]}, "second": {"300 K": [736, 538, 341, 155], "600 K": [795, 596, 398, 199], "900 K": [822, 624, null, 274]}, "third": {"300 K": [743, 545, 349, 167], "600 K": [825, 627, 429, 234], "900 K": [867, 669, null, 226]}}, "conductivity_over_relaxation_time_1e18_per_ohm_m_s": {"300 K": [0.0073, 0.072, 0.72, 6.7], "600 K": [0.0062, 0.062, 0.62, 6.0], "900 K": [0.0055, 0.055, 0.54, 5.3]}, "conductivity_over_relaxation_time_by_axis_1e18_per_ohm_m_s": {"best conducting": {"300 K": [0.014, 0.14, 1.4, 13], "600 K": [0.012, 0.12, 1.2, 11], "900 K": [0.01, 0.1, 1.0, 9.9]}, "second": {"300 K": [0.0045, 0.045, 0.44, 4.2], "600 K": [0.0038, 0.038, 0.38, 3.6], "900 K": [0.0031, 0.031, 0.31, 3.0]}, "third": {"300 K": [0.0032, 0.032, 0.31, 3.0], "600 K": [0.0031, 0.031, 0.31, 3.1], "900 K": [0.003, 0.03, 0.3, 2.9]}}, "fermi_level_below_the_valence_band_top_eV": {"300 K": [-0.16, -0.11, -0.04, 0.03], "600 K": [-0.38, -0.26, -0.14, -0.01], "900 K": [-0.61, -0.43, -0.25, -0.06]}, "conductivity_mass_in_electron_masses": {"300 K": [3.9, 3.9, 3.9, 4.2], "600 K": [4.5, 4.5, 4.5, 4.7], "900 K": [5.2, 5.2, 5.2, 5.3]}, "seebeck_mass_in_electron_masses": {"300 K": [6.5, 6.5, 6.4, 6.1], "600 K": [5.6, 5.6, 5.5, 5.4], "900 K": [5.0, 5.0, 5.0, 4.9]}, "highest_power_factor_over_relaxation_time_1e10_W_per_m_K2_s": {"300 K": 15, "600 K": 27, "900 K": 33}, "doping_at_that_power_factor_per_cm3": {"300 K": 8e+20, "600 K": 1e+21, "900 K": 1e+21}, "seebeck_coefficient_at_that_power_factor_microvolt_per_K": {"300 K": 164, "600 K": 213, "900 K": 250}, "gap_of_these_bands_eV": 3.32}, "structure": {"cell": {"a": 4.821, "b": 10.358, "c": 6.986, "beta": 89.7}, "sites": [["Ag", "4e", 0.2293, 0.0848, 0.1271], ["Ag", "4e", 0.2217, 0.7492, 0.0965], ["Se", "4e", 0.2515, 0.0924, 0.6578], ["O", "4e", 0.1034, 0.6064, 0.8557], ["O", "4e", 0.2739, 0.5347, 0.313], ["O", "4e", 0.3124, 0.2186, 0.812]], "relaxed_in": "r²SCAN", "starting_structure": "a calculated one from the Materials Project"}, "ground_state": {"method": "r²SCAN", "program": "dft", "energy_above_hull_meV_per_atom": 0, "magnetic_order": "none"}, "notes_on_the_results": {"notes": ["The bands are r²SCAN's, corrected by a fit to HSE06's own levels at 37 k-points. Near the edges the fit misses a point that is left out of it by about 4 meV, on average.", "The bands have a gap of 3.32 eV, against a gap of 2.19 eV in r²SCAN with spin–orbit coupling.", "Within 0.3 eV of their top, the valence bands have maxima at the zone-boundary point k = (0.5, 0, 0.5) (one valley, shared by 2 bands), at the zone-boundary point k = (0.5, 0.5, 0) (one valley, 0.02 eV lower), at the zone-boundary point k = (0.5, 0.5, 0.5) (one valley, 0.11 eV lower), at the zone-boundary point k = (0.5, 0.5, 0.5) (one valley, 0.12 eV lower) and further off at other points. Here k is in the reciprocal axes of the conventional cell. Valleys with a barrier of under 15 meV between them count as one. Where two bands cross, the interpolation can make the crossing look like a valley.", "The sums count the calculated bands' states within 1.2 eV of the band edges, with BoltzTraP2's limit on the Fermi function's argument (fd._FD_XMAX) set to 60. For the second set, our script finds the mean squared velocity at each energy in bins of 0.005 meV, on up to eight randomly shifted k-meshes.", "BoltzTraP2 interpolated the bands from 399 k-points that symmetry leaves distinct, and misses further points near the edges by about 1 meV. The crystal's lattice planes lie up to 10.4 Å apart, so each k-point near a band edge was put on a line of 12 across the zone, at right angles to those planes. As a check, the sums were repeated with lines of half as many, and with a Fourier series that is smoother from one line to the next, each time with other random shifts. That changes the given tables of Seebeck coefficients and conductivities by 4% or less, with a coefficient's size taken as at least 86 μV/K and at most 500. Any that it changes by over 5%, or doesn't give, is null, as is an axis's coefficient wherever its conductivity is. So is any mass or power factor that rests on one, or itself changes by over 10%, or whose best doping isn't settled.", "The highest power factor is sought among the dopings of 10¹⁷ to 10²¹ per cm³ that give the coefficient the carriers' own sign, and leave the Fermi level within 0.5 eV of the gap. At 600 and 900 K it is still rising at one of those limits."]}, "run_times": {"this_property": ["r²SCAN+SOC single point with band energies, 6 runs (24 atoms, 36 k-points): from 30 s (bands at 9 k-points) to 56 s (bands at 45 k-points) on 16 vCPUs (AMD EPYC), summing to 4.8 min.", "Gaussian-process model of a hybrid's correction to the bands, 3 runs: 1 s each on 4 vCPUs (AMD EPYC), summing to 3 s.", "HSE06+SOC single point with band energies, 5 runs (24 atoms, 12 k-points, bands at 6 k-points, light settings): 98 s to 2.0 min each on 32 vCPUs (AMD EPYC), summing to 8.7 min.", "r²SCAN+SOC single point with band energies, 5 runs (24 atoms, 36 k-points, bands at 52 k-points): 56 s to 2.1 min each on 16 vCPUs (Intel Xeon), summing to 8.1 min.", "BoltzTraP2, band interpolation and Boltzmann transport, 3 runs (24 atoms, 19 bands): from 16 s (204 irreducible k-points) to 25 s (399 irreducible k-points) on 4 vCPUs (AMD EPYC), summing to 60 s.", "BoltzTraP2, band interpolation and search for valleys (24 atoms, 19 bands, 145 irreducible k-points): 2 s on 4 vCPUs (AMD EPYC).", "Together these used 8.1 vCPU-hours."]}}